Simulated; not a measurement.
{"formula": "Dy2Al3Si2", "space_group": "C2/m", "property": "relaxed structure and formation energy", "method": {"name": "r²SCAN", "program": "our DFT code", "known_error": "On compounds of trivalent lanthanides with 4f in the core in our tests, it missed measured volumes by 1.5% and five formation enthalpies by 0.1 eV per atom on average. Its competing phases and elements may have used one too. Put on one zero, their energies agreed within 0.13 meV per atom in nine of ten, but about one magnetic run in fifty ended in another state."}, "notes": ["A learned potential took the relaxation's first steps, and DFT finished it. No distortion of lower symmetry was looked for, except any that an order of spins or orbitals brings, so the crystal may be unstable against one.", "The hull is built from a list of measured and predicted phases of these elements, in the same method. Most of those were relaxed by a learned potential and then loosely by DFT, which in a few left the potential's cell as it was.", "The states at the Fermi level are averaged over about 0.1 eV.", "A label such as Al1 counts that element's sites, in the structure's order.", "The formation energy is relative to hcp Dy (taken without spin, though weak 5d moments would lower it by about 20 meV per atom), fcc Al and diamond Si.", "Our list of phases has no other structure of this formula, so none was compared.", "Dy is calculated as trivalent, with its 4f electrons held in the core, so their moment and levels are left out. Its PAW file is pslibrary's, regenerated with an added f projector that was set by agreement with VASP.", "Holding 4f in the core leaves false steps in formation energy from one lanthanide to the next. The energy above the hull mostly cancels these steps. A frozen 4f shell overstates the lanthanides' contraction. In our r²SCAN tests against measured cells, insulators' volumes were typically 2% too large with Pr or Nd and 1 to 2% too small with Dy to Tm, against 0.5% too large with Y, La or Lu."], "values": {"formation_energy_eV_per_atom": -0.59, "energy_above_hull_meV_per_atom": 0, "band_gap_eV": 0.0, "states_at_fermi_level_per_eV_per_atom": 0.27, "unenhanced_sommerfeld_coefficient_mJ_per_K2_per_mol_of_atoms": 0.64, "density_g_per_cm3": 5.81, "volume_Å3_per_atom": 18.87, "magnetic_order_without_4f_moments": "none", "dimensions_of_bonding": 3, "is_polar": false, "nearest_neighbours_Å": {"Si–Si": 2.37, "Al–Si": 2.6, "Dy–Si": 2.88}, "neighbours": {"Dy": "5 Si (1 at 2.88, 2 at 2.96 and 2 at 2.99 Å), 7 Al at 3.01 to 3.53 Å and 3 Dy (1 at 3.68 and 2 at 3.76 Å)", "Al1": "2 Si at 2.70 Å (180° apart), 4 Dy at 3.01 Å and 6 Al (4 at 3.05 and 2 at 3.06 Å)", "Al2": "2 Si at 2.60 Å, 5 Al (2 at 2.76, 2 at 3.05 and 1 at 3.06 Å) and 5 Dy at 3.18 to 3.53 Å", "Si": "1 Si at 2.37 Å, 3 Al (2 at 2.60 and 1 at 2.70 Å) and 5 Dy (1 at 2.88, 2 at 2.96 and 2 at 2.99 Å)"}, "lowest_mixture_of_other_formulas": [{"formula": "DyAlSi", "space_group": "I4_1md", "share_of_atoms": 0.857, "formation_energy_eV_per_atom": -0.676, "structure_is_from": "the Materials Project"}, {"formula": "Al", "share_of_atoms": 0.143}], "energy_above_that_mixture_meV_per_atom": -11}, "measured": ["Measured at an unlisted temperature: a = 10.144 Å, b = 4.028 Å, c = 6.580 Å and β = 101.04° (Kranenberg and Mewis, Zeitschrift für anorganische und allgemeine Chemie 626, 1448, 2000; COD 1526744). The relaxed volume is 0.1% larger. In the measured cell, the relaxed fractional coordinates put every atom within 0.02 Å of its measured place.", "Measured: volume 18.85 Å³/atom (diffraction).", "Measured: volume 18.78 Å³/atom (diffraction)."], "structure": {"cell": {"a": 10.131, "b": 4.033, "c": 6.587, "beta": 100.97}, "sites": [["Dy", "4i", 0.3801, 0, 0.6777], ["Al", "2a", 0, 0, 0], ["Al", "4i", 0.3064, 0, 0.132], ["Si", "4i", 0.0924, 0, 0.6408]], "relaxed_in": "r²SCAN", "before_relaxation": {"source": "a measured one from the Crystallography Open Database", "space_group": "C2/m", "cell": {"a": 10.144, "b": 4.028, "c": 6.58, "beta": 101.04}, "sites": [["Dy", "4i", 0.3805, 0, 0.678], ["Al", "2a", 0, 0, 0], ["Al", "4i", 0.3055, 0, 0.1338], ["Si", "4i", 0.0934, 0, 0.6396]]}}, "notes_on_the_results": {"notes": ["The relaxed crystal is itself among the listed phases, one from the Materials Project, and the Materials Project or the COD lists a sample in its space group.", "No moments survive from a start with parallel spins."]}, "run_times": {"relaxation_and_ground_state": ["Our DFT code, r²SCAN single point, 3 runs (7 atoms): from 8 s (72 k-points, spin-polarised) to 15 s (288 k-points, spin-polarised, light settings) on 4 vCPUs (AMD EPYC), summing to 32 s.", "Our DFT code, r²SCAN single point (7 atoms, 750 k-points): 7 s on 16 vCPUs (AMD EPYC).", "Our DFT code, r²SCAN relaxation (7 atoms, 300 k-points, 7 steps): 10 s on 16 vCPUs (AMD EPYC).", "Our DFT code, r²SCAN single point with band energies (7 atoms, 360 k-points, bands at 432 k-points): 12 s on 16 vCPUs (AMD EPYC).", "Together these used 9.9 vCPU-minutes."]}}